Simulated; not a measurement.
{"formula": "Ti5Ga2C3", "space_group": "R-3m", "property": "orbital make-up of the electronic states", "method": {"name": "r²SCAN, with Löwdin's projections of the states", "program": "our DFT code", "known_error": "In our tests on 61 crystals, our DFT code and VASP agreed within 0.05 eV on a centre and 1 point on a share nine times in ten, but another choice of orbitals often changes a share by 10 to 60% of itself, and typically moves a centre by 0.1 eV, or by 0.3 for an early metal's d and 0.7 for a metal's p."}, "notes": ["Our DFT code projects the states on free atoms' orbitals, made orthogonal by Löwdin's method, and our own script averages over energy, so counts and shares are approximate.", "A shell's centre is the mean energy of the middle 80% of its filled states, over all its element's atoms, and its marks are the means around their 10% and 90% points. Its count includes its share of the bonds, so a formally empty shell has one too.", "Energies are from the Fermi level, and states are counted down to −17 eV. A shell may have gaps between its marks, so its centre is a mean and needn't be a level. Weight in a distant band can pull a mark far out, and the centre too.", "Densities of states are of both spins, and are converged to about 5%, except beside narrow peaks and in dips. Those at the Fermi level are averaged over about 0.1 eV, so beside a steep edge they take in its tail.", "The rest of the states lies in shells that aren't named, such as most elements' outer s, or in no orbital, as between the atoms. Most metals' empty p shells aren't projected on, so their neighbours' counts and shares take in part of that weight."], "values": {"filled_shells": {"Ti 3d": {"electrons_per_atom": 2.8, "centre_eV": -2.48, "lower_mark_eV": null, "upper_mark_eV": -0.5}, "Ga 4s": {"electrons_per_atom": 1.2, "centre_eV": -5.81, "lower_mark_eV": -8.5, "upper_mark_eV": -2.5}, "Ga 4p": {"electrons_per_atom": 2.3, "centre_eV": -2.43, "lower_mark_eV": null, "upper_mark_eV": -0.8}, "C 2p": {"electrons_per_atom": 3.4, "centre_eV": -3.36, "lower_mark_eV": -4.8, "upper_mark_eV": -2.1}}, "states_at_the_fermi_level_per_eV_per_atom": 0.29, "mean_states_per_eV_per_atom_in_ranges_from_the_fermi_level": {"−1.5 to 0 eV": 0.55, "−0.3 to 0 eV": 0.34, "0 to 0.3 eV": 0.27, "0 to 1.5 eV": 0.39}, "shares_at_the_fermi_level_percent": {"Ti 3d": 83, "Ga 4p": 10, "C 2p": 3, "Ga 4s": 2, "the rest": 3}, "states_at_the_fermi_level_per_eV_per_atom_of_its_element": {"Ti 3d": 0.48, "Ga 4s": 0.025, "Ga 4p": 0.14, "C 2p": 0.031}}, "structure": {"cell": {"a": 3.074, "c": 47.414}, "sites": [["Ti", "3a", 0, 0, 0], ["Ti", "6c", 0, 0, 0.1908], ["Ti", "6c", 0, 0, 0.2835], ["Ga", "6c", 0, 0, 0.0964], ["C", "3b", 0, 0, 0.5], ["C", "6c", 0, 0, 0.3606]], "relaxed_in": "r²SCAN", "starting_structure": "a calculated one, made by putting other elements into a structure from the Materials Project or the Crystallography Open Database and relaxing it with the learned potential PET-OMat"}, "ground_state": {"method": "r²SCAN", "program": "our DFT code", "energy_above_hull_meV_per_atom": 0, "magnetic_order": "none"}, "notes_on_the_results": {"notes": ["Part of Ti 3d lies far down, among the s bands, which pull its lower mark down to −6.9 eV, so that isn't given as a value.", "Part of Ga 4p lies far down, among the s bands, which pull its lower mark down to −6.9 eV, so that isn't given as a value.", "Within 1.5 eV of the Fermi level the density of states, per eV and atom and averaged over about 0.1 eV, is highest (1.09) at −1.15 eV. It stays above half of that from −1.48 to −0.98 eV. Within 1.5 eV of the Fermi level it is lowest (0.27) at +0.15 eV."]}, "run_times": {"this_property": ["Our DFT code, r²SCAN single point with density of states (10 atoms, 13×13×13 k-mesh, 25×25×25 k-mesh for the density of states): 56 s on 16 vCPUs (AMD EPYC)."]}}